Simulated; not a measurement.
{"formula": "CoIrAs6", "space_group": "C2/m", "property": "Bader charges", "method": {"name": "r²SCAN, with Bader's analysis of the density", "program": "our DFT code", "known_error": "In our tests on over 100 crystals, our DFT code's and VASP's mean charges of an element differed by 0.01 e in the median, and by about 0.3 e at most, in perchlorates, where our DFT code's match a calculation with all the electrons."}, "notes": ["Sites are numbered by element in the order of the structure's list, and are given only where an element's atoms differ by 0.05 e or more.", "A Bader charge is not an oxidation state: in a salt it's usually smaller, and in an alloy it also counts how the atoms share the space.", "Our own script averages the atoms' charges, and gives any maximum of the density on a bond between two like atoms of a non-metal or metalloid to those atoms.", "Electrons between the atoms, as in an electride, count as an atom's unless the density has a maximum there.", "The values leave out spin–orbit coupling.", "The remaining notes are on the crystal's structure and ground state.", "r²SCAN puts the magnetic metals Cr, Fe and Co too low in energy beside many of their compounds, so one that has been made can seem unstable, most of all where that element is among its competing phases."], "caution": "The crystal's structure or ground state is in some doubt; see the notes after the results.", "values": {"mean_charges_e": {"Co": 0.17, "Ir": -0.28, "As": 0.02}, "charges_of_unlike_sites_e": {"As1": 0.09, "As2": -0.05, "As3": 0.02, "As4": 0.02}, "mean_basin_volumes_Å3": {"Co": 11.6, "Ir": 19.1, "As": 19.2}}, "structure": {"cell": {"a": 11.773, "b": 8.372, "c": 8.364, "beta": 134.69}, "sites": [["Co", "4e", 0.25, 0.25, 0], ["Ir", "4f", 0.25, 0.25, 0.5], ["As", "4i", 0.144, 0, 0.2938], ["As", "4i", 0.1508, 0, 0.9916], ["As", "8j", 0.0076, 0.3451, 0.6552], ["As", "8j", 0.1549, 0.3523, 0.1481]], "relaxed_in": "r²SCAN", "starting_structure": "a guess, made by putting other elements into another crystal's structure, and relaxing or resizing it with learned potentials"}, "ground_state": {"method": "r²SCAN", "program": "our DFT code", "energy_above_hull_meV_per_atom": 12, "magnetic_order": "none"}, "notes_on_the_results": {"notes": ["The remaining notes are on the crystal's structure and ground state.", "The ground state's bands, in r²SCAN, touch or overlap only slightly, and that functional can close a real gap."]}, "run_times": {"this_property": ["Our DFT code, r²SCAN single point with Bader charges (16 atoms, 288 k-points): 20 s on 16 vCPUs (AMD EPYC)."]}}